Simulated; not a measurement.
{"formula": "CoFe2O4", "space_group": "Fd-3m", "property": "electronic permittivity and Born charges", "method": {"name": "HSE06 perturbation theory, with the ions held, on the structure from r²SCAN+U (U = 2.3 eV on Co and 2.5 eV on Fe), in its magnetic order", "program": "dft", "known_error": "In our tests of HSE06 on 15 magnetic insulators, beside four in which it gave no value or didn't finish, the electronic permittivity was typically 6% from the measured one, and no crystal's mean error was much over 10%, except in two compounds of Eu, whose values were 20 and 51% too high."}, "notes": ["The indices and the reflectance, at normal incidence, hold well below the gap and above the vibrations, and the polarisability is by Clausius and Mossotti's relation.", "Tensors have x along a and y in the plane of a and b, and a Born tensor is that of the atom at its site's listed position, with a row for each direction of the field.", "The structure's stability wasn't tested in HSE06.", "The remaining notes are on the crystal's structure and ground state.", "In our tests on oxides, the gap in r²SCAN with a U missed measured ones by 0.5 eV on average, and was about as often too wide as too narrow.", "r²SCAN+U can choose the wrong magnetic order, or give one to a crystal that really has none."], "caution": "Some of these results are doubtful; see the notes after them.", "structure": {"origin_choice": 2, "cell": {"a": 8.453}, "sites": [["Co", "8a", 0.125, 0.125, 0.125], ["Fe", "16d", 0.5, 0.5, 0.5], ["O", "32e", 0.2598, 0.2598, 0.2598]], "relaxed_in": "r²SCAN+U (U = 2.3 eV on Co and 2.5 eV on Fe)", "starting_structure": "a calculated one from the Materials Project"}, "values": {"electronic_permittivity": 5.11, "refractive_index": 2.26, "principal_refractive_indices": [2.26, 2.26, 2.26], "birefringence": 0.0, "reflectance_below_the_gap": 0.149, "electronic_polarisability_Å3_per_formula_unit": 10.4, "electronic_permittivity_tensor": [[5.11, 0, 0], [0, 5.11, 0], [0, 0, 5.11]], "born_charges_e": [{"site": "Co", "mean": 2.34}, {"site": "Fe", "mean": 3.52, "tensor": [[3.52, 0.63, 0.63], [0.63, 3.52, 0.63], [0.63, 0.63, 3.52]]}, {"site": "O", "mean": -2.35, "tensor": [[-2.35, -0.03, -0.03], [-0.03, -2.35, -0.03], [-0.03, -0.03, -2.35]]}]}, "measured": ["Measured: refractive index 2.48 (at 589 nm)."], "ground_state": {"method": "r²SCAN+U", "program": "dft", "energy_above_hull_meV_per_atom": 11, "magnetic_order": "ferrimagnetic"}, "notes_on_the_results": {"notes": ["Where the gap without exact exchange is narrow or closed, as it is here, HSE06's electronic permittivity can be far off.", "The remaining notes are on the crystal's structure and ground state.", "The crystal lies 11 meV per atom above another structure of this formula, one from the Materials Project in space group Imma."]}, "run_times": {"this_property": ["HSE06 single point (14 atoms, 3×3×3 k-mesh, spin-polarised): 33 s on 16 vCPUs (AMD EPYC).", "HSE06 DFPT permittivity and Born charges with their ground state (14 atoms, 3×3×3 k-mesh, 6×6×6 k-mesh for the field's response in a reduced basis, 2×2×2 k-mesh for the exact exchange in that response, spin-polarised): 9.2 min on 16 vCPUs (AMD EPYC).", "Together these used 2.6 vCPU-hours."]}}